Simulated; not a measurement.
{"formula": "Zr2BBr2", "space_group": "R-3m", "property": "optical response and colour of a metal", "method": {"name": "r²SCAN+rVV10", "program": "dft", "known_error": "In our tests on 21 metals, its reflectance near 633 nm missed the measured one by 4 percentage points in the median, but by 19 to 28 in copper, TiN and AuAl₂, and in an earlier test by 38 in VN."}, "notes": ["The spectrum is that of independent particles, without local fields or spin–orbit coupling. The free electrons' damping isn't calculated, but taken as 0.1 eV. The transitions between bands are smeared by 0.1 eV, and their lifetimes, which would smooth peaks and dips, are left out.", "A reflectance is a flat surface's at normal incidence, and the colour is that of its mirror reflection in daylight. They and ε are means over polarisations. The film is free-standing and has that mean ε, and the sunlight is AM1.5G. The sphere is far smaller than the wavelength, and a value for a range is a mean over photon energy. The dip is the lowest clear local minimum from 390 to 750 nm, and its place is only rough.", "Local fields would change ε most for light polarised perpendicular to its layers.", "The lowest plasmon is taken as the first energy at which ε₁ rises through zero with an ε₂ under 2, or under 5 if that zero is sharp. The strongest peak of energy loss can lie far higher. Over 8 eV ε₁ often grazes zero, so the plasmon can be many eV wide, and another zero could have counted. Its energy hasn't been tested against measurement."], "values": {"unscreened_plasma_energy_of_free_electrons_eV": 3.59, "least_unscreened_plasma_energy_over_polarisations_eV": 0.56, "polarisation_of_plasmon_and_onset": "across c", "lowest_plasmon_eV": 19.5, "interband_onset_eV": 1.0, "reflectance_percent": {"450 nm": 20, "550 nm": 22, "633 nm": 34, "650 nm": 36}, "permittivity_at_633_nm": {"ε1": 3.1, "ε2": 4.5}, "dip_in_reflectance": {"wavelength_nm": 500, "reflectance_percent": 16}, "interband_ε2": {"0.5 eV": 0.0, "0.75 eV": 0.04, "1 eV": 0.7, "1.25 eV": 2.5, "1.5 eV": 5.0, "2 eV": 4.1, "3 eV": 4.0, "5 eV": 7.9}, "colour_CIELAB": {"L*": 56, "a*": 15, "b*": 7, "C*": 16}, "sunlight_absorbed_by_an_opaque_piece_percent": 64, "daylight_through_a_10_nm_film_percent": 70, "width_of_hyperbolic_range_eV": 0.81, "absorption_of_a_small_sphere_in_water_um2_per_um3": {"400 to 700 nm": 14, "700 to 1350 nm": 12}, "mean_interband_ε2_from_800_to_2500_nm": 1.6}, "structure": {"cell": {"a": 3.568, "c": 28.635}, "sites": [["Zr", "6c", 0, 0, 0.3776], ["B", "3a", 0, 0, 0], ["Br", "6c", 0, 0, 0.2231]], "relaxed_in": "r²SCAN+rVV10", "starting_structure": "a calculated one from the Alexandria database"}, "ground_state": {"method": "r²SCAN+rVV10", "program": "dft", "energy_above_hull_meV_per_atom": 0, "magnetic_order": "none"}, "notes_on_the_results": {"notes": ["The free electrons' plasma energy is 3.59 eV (4.4 across c and 0.6 along c). The plasmon is given for light polarised across c, where the crystal conducts best. That polarisation's ε₁ first rises through zero at 1.21 eV, but with an ε₂ of 4.1 that is too damped to count as a plasmon. With such a loss a zero counts only if its width is under a fifth of its energy, and this one's width is 0.33 eV. The lowest zero that is sharp, or has little loss, is the plasmon at 19.50 eV.", "Up to 8 eV, the mean ε₂ of the transitions between bands has local peaks of 7.1 at 1.7 eV, 7.0 at 3.7 eV, 9.2 at 4.5 eV and 7.2 at 7.6 eV. For light polarised across c, the ε₂ of the transitions between bands first reaches 1 at 1.00 eV. A clear window, in which it stays under 1 just above the plasmon, is looked for only where the plasmon lies under 5 eV.", "At 633 nm, by axis, ε is −0.95 + 4.8i across c and 11 + 3.8i along c. Depending on the polarisation, it reflects 35% across c and 31% along c, a contrast of 5 points by the unrounded values.", "Between 0.5 and 5 eV, a small sphere of it in water absorbs with its most prominent peak at 1.10 eV, where its cross-section for each volume is 26 μm² per μm³ and ε is −3.7 + 3.0i for the polarisation that absorbs most. By 5 eV that cross-section has risen further, to 41. The sphere's plasmon needs ε₁ near −3.5 and a small ε₂.", "From 0.3 eV, the lowest energy that is looked at, to 1.11 eV the crystal is hyperbolic: ε₁ is negative for one polarisation and positive for another, and in both larger in size than ε₂. The loss matters least at 0.72 eV, where ε is −26 + 5.1i across c and 8.7 + 0.08i along c. Its upper end is set by the negative ε₁, and just beyond it ε is −2.9 + 3.0i across c."]}, "run_times": {"this_property": ["r²SCAN+rVV10 single point with independent-particle optics (5 atoms, 675 k-points, 62 bands, k·p interpolation between the k-points): 45 s on 4 vCPUs (Intel Xeon)."]}}